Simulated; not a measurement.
{"formula": "LaSiO3F", "space_group": "P-62c", "property": "band gap under pressure", "method": {"name": "r²SCAN, from cells of slightly less and more volume with the shape and atoms relaxed, at 0 K", "program": "dft", "known_error": "In our tests of r²SCAN on nine mostly stiff crystals without moments, the gap's dE/d ln V was on average 1.0 eV from the measured one and its dE/dP 7 meV per GPa, though a soft crystal's error per GPa can be many times that."}, "notes": ["The remaining notes are on the crystal's structure and ground state.", "The gap in r²SCAN is typically 20 to 30% too narrow, by our tests."], "values": {"gap_slope_with_pressure_meV_per_GPa": 69.5, "gap_slope_with_log_volume_eV": -7.9, "least_direct_gap_slope_with_log_volume_eV": -7.82, "hydrostatic_bulk_modulus_GPa": 114}, "structure": {"cell": {"a": 7.082, "c": 10.892}, "sites": [["La", "6g", 0.3558, 0, 0], ["Si", "6h", 0.0468, 0.7751, 0.25], ["O", "6h", 0.2351, 0.0414, 0.25], ["O", "12i", 0.0772, 0.6815, 0.1232], ["F", "2a", 0, 0, 0], ["F", "4f", "1/3", "2/3", 0.5749]], "relaxed_in": "r²SCAN", "starting_structure": "a measured one from the Crystallography Open Database"}, "ground_state": {"method": "r²SCAN", "program": "dft", "energy_above_hull_meV_per_atom": 0, "band_gap_eV": 5.5, "magnetic_order": "none"}, "notes_on_the_results": {"notes": ["With 2% less and more volume (steps of 0.02 in ln V), and the shape and atoms relaxed, the pressure changes by +2.38 and −2.16 GPa, which is a bulk modulus of 114 GPa. Each 1% of volume changes a by 0.34% and c by 0.32%.", "The r²SCAN gap changes by +157 meV when squeezed and by −159 meV when stretched, so dE/d ln V is −7.90 eV and dE/dP is 69.5 meV per GPa.", "The least direct gap changes by +155 meV when squeezed and by −158 meV when stretched, so its dE/d ln V is −7.82 eV and its dE/dP is 68.8 meV per GPa."]}, "run_times": {"this_property": ["r²SCAN relaxation in a fixed cell, 5 runs (36 atoms, 108 k-points): from 15 s (1 step) to 53 s (5 steps) on 16 vCPUs (AMD EPYC), summing to 3.0 min.", "r²SCAN single point with band energies, 3 runs (36 atoms, 48 k-points, bands at 25 k-points): 14 to 19 s each on 16 vCPUs (AMD EPYC), summing to 51 s.", "Together these used 62 vCPU-minutes."]}}